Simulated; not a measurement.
{"formula": "Ce4MnBr5", "space_group": "C2/m", "property": "altermagnetism and spin splitting", "method": {"name": "r²SCAN+rVV10", "program": "dft", "known_error": "Its classing of a given order agreed with a second analysis for all 137 antiferromagnets in our tests, so it is as sure as the calculated order and structure."}, "notes": ["The remaining notes are on the crystal's structure and ground state.", "r²SCAN leaves the 4f electron of trivalent Ce at the Fermi level, which can make an insulator a metal. A partly filled 4f shell has several states in r²SCAN, and a calculation can end in one that is up to 0.1 eV per atom above the lowest.", "Beside the open 4f shell of trivalent Ce, Eu or Yb, the gap in r²SCAN+rVV10 usually opens at the 4f levels, and was 4 to 8 times too narrow in our tests on five oxides.", "r²SCAN+rVV10 can choose the wrong magnetic order, or give one to a crystal that really has none."], "caution": "The crystal's structure or ground state is in some doubt; see the notes after the results.", "values": {"is_altermagnet": false, "largest_spin_moment_within_a_sphere_μB": 2.3}, "structure": {"cell": {"a": 17.889, "b": 4.247, "c": 9.03, "beta": 108.14}, "sites": [["Ce", "4i", 0.1416, 0, 0.0709], ["Ce", "4i", 0.5105, 0, 0.2491], ["Mn", "2a", 0, 0, 0], ["Br", "2c", 0, 0, 0.5], ["Br", "4i", 0.3328, 0, 0.1595], ["Br", "4i", 0.3163, 0, 0.6726]], "relaxed_in": "r²SCAN+rVV10", "starting_structure": "a calculated one from the Alexandria database"}, "ground_state": {"method": "r²SCAN+rVV10", "program": "dft", "energy_above_hull_meV_per_atom": 66, "magnetic_order": "antiferromagnetic"}, "notes_on_the_results": {"notes": ["In the calculated order, Mn spins are opposed in all of the Mn–Mn pairs at 4.25 Å. In the calculated order, Ce spins are opposed in half of the Ce1–Ce2 pairs at 3.87 Å and in half at 3.92 Å. An element's sites are numbered as they come in the structure. The real crystal's pattern can be another.", "It isn't an altermagnet, since a translation takes one spin's atoms to the other's, which makes the two spins' bands the same at every k-point. None of the orders that were searched is one.", "The remaining notes are on the crystal's structure and ground state.", "In its magnetic order, a distortion strains the crystal by up to 0.3% and shifts atoms by up to 0.02 Å, which is averaged out in the structure that is given."]}}